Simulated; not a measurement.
{"formula": "Ag2Ga2TeS3", "space_group": "C2", "property": "point defect", "of": {"defect": "S vacancy", "site": ["S", "4c", 0.2492, 0.7123, 0.7033]}, "method": {"name": "r²SCAN supercell at one k-point, searched from several starting structures in PBEsol, corrected for its size, and set against HSE06's band edges", "program": "VASP 6.6.1, with our DFT code for the band edges and the permittivity, and pydefect 0.10.1 for the correction", "known_error": "Seven anion vacancies' levels were 0.6 eV from measured ones on average; formation energies were 0.5 eV off for Schottky and Frenkel pairs, nearly all in halides, and a like calculation of neutral oxygen vacancies was 0.8 eV off."}, "notes": ["The remaining notes are on the crystal's structure and ground state.", "r²SCAN puts Cu's and Ag's filled d levels too high, so such a compound's gap is typically 0.6 to 1.1 eV too narrow, and can close."], "caution": "Some of these results are doubtful; see the notes after them.", "values": {"host_band_gap_eV": 1.92, "stable_charges": [2, 0, -1, -2], "further_charges_may_be_stable": true, "transition_levels": [{"charges": "+2/0", "above_valence_band_eV": 0.66, "below_conduction_band_eV": 1.26}, {"charges": "0/-1", "above_valence_band_eV": 1.48, "below_conduction_band_eV": 0.44}, {"charges": "-1/-2", "above_valence_band_eV": 1.91, "below_conduction_band_eV": 0.01}], "formation_energy_with_fermi_level_at_valence_band_top_eV": {"+2": 0.14, "0": 1.45, "-1": 2.94, "-2": 4.84}, "formation_energy_with_fermi_level_in_mid_gap_eV": 1.45, "growth_for_these_energies": {"favours_the_defect": "most", "chemical_potentials_from_elements_at_0_K_eV": {"S": -0.98}, "in_equilibrium_with": ["the phases into which the crystal would decompose, in its place", "elemental Ag", "solid AgGaS₂ from the Materials Project", "solid GaS from the Materials Project"]}, "opposite_growth": {"chemical_potentials_from_elements_at_0_K_eV": {"S": -0.59}, "in_equilibrium_with": ["the phases into which the crystal would decompose, in its place", "elemental Te", "solid AgGaS₂ from the Materials Project", "solid AgGaTe₂ from the Materials Project"], "adds_to_formation_energy_eV": 0.39}, "unpaired_electrons": {"+2": 0, "0": 0, "-1": 1, "-2": 0}, "capture_of_a_carrier": {"charge_before": -1, "captures": "hole", "zero_phonon_line_eV": 1.48, "relaxation_energy_eV": 0.22, "mean_phonon_energy_meV": 24, "huang_rhys_factor": null, "classical_barrier_to_nonradiative_capture_eV": 1.82, "emission_peak_if_radiative_eV": 1.26, "emission_width_at_300_K_eV": 0.26}}, "structure": {"cell": {"a": 12.124, "b": 5.797, "c": 6.044, "beta": 117.53}, "sites": [["Ag", "4c", 0.143, 0, 0.8735], ["Ga", "4c", 0.1292, 0.4557, 0.3928], ["Te", "2a", 0, 0.703, 0], ["S", "2b", 0, 0.2462, 0.5], ["S", "4c", 0.2492, 0.7123, 0.7033]], "relaxed_in": "r²SCAN", "starting_structure": "a calculated one, made by putting other elements into a structure from the Materials Project or the Crystallography Open Database and relaxing it with the learned potential PET-OMat"}, "ground_state": {"method": "r²SCAN", "program": "our DFT code", "energy_above_hull_meV_per_atom": 25, "magnetic_order": "none"}, "notes_on_the_results": {"notes": ["Charges from +2 to −2 were calculated, in a supercell of 48 atoms whose images lie 10.7 Å apart. There, at one mean-value k-point, away from Γ, VASP relaxed 14 defect structures with PBEsol, and then, with r²SCAN, the best at each charge that the defect held. A relaxation stops, often at its first step in the second functional, once it is predicted to gain under 4 meV more in the first or 8 meV in the second, and that gain is counted. One that runs out of steps may have up to 50 meV left. The size correction (after Kumagai and Oba) uses a static permittivity of 9.7 to 10.4 by axis. Of two sites it is on the one that is lowest at a charge of +2, by 0.23 eV in PBEsol. Its other charges were started only there, and on another site its levels may differ.", "Aligned by the mean electrostatic potential, HSE06's valence-band top lies 0.41 eV below r²SCAN's, and its conduction-band bottom 0.19 eV above r²SCAN's, whose gap is 1.31 eV with the supercell's settings. These values leave out spin–orbit coupling, which narrows the ground state's gap by 0.02 eV. Unless it is said below, a deep level stays put while those edges move, so its depth changes by that edge's shift.", "The level (+2/0) takes more than one electron at once (negative U), and there the charge +1 lies 0.61 eV higher with its electron self-trapped (and its self-interaction taken out).", "At a charge of +2, its 2 nearest Ga (at first 2.30 Å away) move about 0.9 Å outwards, and its 2 nearest Ag (at first 2.59 Å away) move by 0.6 to 0.8 Å outwards. At a charge of 0, one Ag atom nearby moves 1.4 Å towards the site, and then has 1 S at 2.68 Å, 1 Ag at 2.70 Å, 2 Ga at 2.71 Å and 1 Te at 2.96 Å, while one other Ag atom moves 0.8 Å towards the site. At a charge of −1, with one unpaired electron and 55% of the atoms' spin on two Ga, one Te and one S, one Ag atom nearby moves 1.4 Å towards the site, and then has 1 Ag at 2.66 Å, 2 Ga at 2.71 to 2.77 Å, 1 Te at 2.76 Å and 1 S at 3.12 Å, while one other Ag atom moves 1.3 Å towards the site. At a charge of −2, one Ag atom nearby moves 1.3 Å towards the site, and then has 2 Ga at 2.66 to 2.71 Å, 1 Ag at 2.67 Å, 1 Te at 2.77 Å and 1 S at 3.14 Å, while one other Ag atom moves 1.3 Å towards the site.", "These energies put the crystal 25 meV per atom above its competing phases of other formulas, which is within the functional's error, so it is taken as level with them, which narrows the chemical potentials' range or fixes them.", "At a charge of −1 the defect can capture a hole from the valence-band top, which frees 1.48 eV. The atoms then move, by 7.8 amu^½ Å in mass-weighted distance, and give 0.22 eV to phonons, so the emission peaks at 1.26 eV. Of that relaxation, 0.07 eV is the correction for the cell's size, mostly for the ions' polarisation beyond it. The motion and its forces are only those within the cell. By the forces that set off that motion, the phonons' mean energy is 24 meV, and so the Huang–Rhys factor is 9.1. That makes the band 0.17 eV wide at half its height in the cold, and 0.26 eV at 300 K. The two states' parabolas cross 1.8 eV up, which is the classical barrier to capture without light. Any error in HSE06's gap passes into these energies. Stiff modes rule the phonons' mean energy, and far softer ones the atoms' motion, so that Huang–Rhys factor can't be trusted. In our tests in GaN, this method's emission peaks were 0.15 to 0.9 eV too low.", "That near the conduction-band bottom, and at so high a charge, (−1/−2) may not lie in the gap at all, given the error of the correction for the cell's size.", "A separate search, for the crystal's doping limits, found this defect lower, with a formation energy at the valence-band top of 4.55 eV at a charge of −2, though perhaps on another site. So a stable charge or a level may be missing or wrong here.", "With the Fermi level at the valence-band top, the formation energy is 1.41 eV at a charge of +1. By these runs that charge is never stable.", "The level (−1/−2) lies inside r²SCAN's own conduction band, and would leave the gap if it moved with that edge to HSE06's. Only the nearest neighbours are listed, so longer bonds may be left out."]}, "run_times": {"this_property": ["Our DFT code, r²SCAN single point (8 atoms, 60 k-points): 7 s on 4 vCPUs (Intel Xeon).", "Our DFT code, HSE06 single point with band energies (8 atoms, 75 k-points, bands at 3 k-points): 1.9 min on 16 vCPUs (Intel Xeon).", "Our DFT code, r²SCAN single point with band energies (8 atoms, 5×5×5 k-mesh, bands at 4 k-points): 16 s on 4 vCPUs (Intel Xeon).", "Our DFT code, r²SCAN DFPT Γ-point phonons, permittivity and Born charges with their ground state (8 atoms, 120 k-points, 8×8×8 k-mesh for the density and further k-points of its own for the field's response): 99 s on 16 vCPUs (AMD EPYC).", "pydefect, finite-size charge corrections, 24 runs: 1 to 4 s each on 4 vCPUs, summing to 69 s.", "Its runs, timed or not, include those on the perfect crystal, and any on an element, but not those behind its hull of competing phases."]}}